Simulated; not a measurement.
{"formula": "ZrMn4Al8", "space_group": "I4/mmm", "property": "surface energy and work function", "of": {"face": "(1 0 1)", "terminations": ["half a plane of Al, with Al at 0.26 Å and Mn2Al2 at 0.98 Å beneath it as cut", "half a plane of Al, with ZrMn2Al2 at 1.24 Å beneath it as cut"]}, "method": {"name": "r²SCAN on a slab", "program": "dft", "known_error": "In our r²SCAN tests on four faces of Fe and Ni, work functions were 0.25 to 1.0 eV too low, and Fe's mean surface energy matched measurement; other magnets' are untested."}, "notes": ["The slab was started in the crystal's magnetic order, and no other was tried at the face.", "The surface stress is rough: in our test on one face of a metal, it went from 0.8 to 1.9 N/m with the mesh and the thickness.", "The moments are sizes, for each element's outermost atoms, however deep those lie. Each is within a sphere whose radius is about 0.4 of its atom's shortest bond, so a change in that bond at the face changes the value by that alone.", "The cut leaves half of one plane on each side, and a face that ends in a whole plane can have very different values.", "The cut breaks 22.8 Al–Al (2.70 to 3.26 Å), 18.3 Mn–Al (2.54 to 2.64 Å), 11.4 Zr–Al (2.93 to 3.21 Å), 4.6 Mn–Mn (2.58 Å) and 4.6 Zr–Mn (3.33 Å) bonds per nm², for the two new faces together.", "The slab's two sides differ, so its energy and stress are their means, and any pair of numbers is in the order of the terminations.", "The slab is bare and stoichiometric. A learned potential (PET-OMat) chose its cut and starting positions, from which r²SCAN relaxed it, with its middle held. A reconstruction may have been missed, and no other thickness was tried.", "The remaining notes are on the crystal's structure and ground state.", "r²SCAN can give a metal moments that are too large, or that the real one lacks, and can choose the wrong order."], "structure": {"cell": {"a": 8.674, "c": 5.159}, "sites": [["Zr", "2a", 0, 0, 0], ["Mn", "8f", 0.25, 0.25, 0.25], ["Al", "8i", 0.338, 0, 0], ["Al", "8j", 0.2798, 0.5, 0]], "relaxed_in": "r²SCAN", "starting_structure": "a calculated one, made by putting other elements into a structure from the Materials Project or the Crystallography Open Database and relaxing it with the learned potential PET-OMat", "slab": {"atoms": 78, "thickness_A": 13.3, "surface_cell": {"a": 6.65, "b": 13.31, "gamma": 98.6}}}, "values": {"mean_surface_energy_J_per_m2": 1.71, "work_function_eV": [4.26, 4.23], "mean_tensile_surface_stress_averaged_over_directions_N_per_m": 0.2, "outer_atoms_move_out_from_slab_middle_A": [{"Al": -0.13}, {"Al": -0.06}], "moment_within_spheres_of_topmost_atoms_μB": [{"Mn": 3.35, "Zr": 0.28}, {"Mn": {"least": 3.51, "greatest": 3.99}, "Zr": 0.29}], "their_moment_within_spheres_in_the_crystal_μB": [{"Mn": 2.66, "Zr": 0.33}, {"Mn": 2.66, "Zr": 0.33}]}, "ground_state": {"method": "r²SCAN", "program": "dft", "energy_above_hull_meV_per_atom": 33, "magnetic_order": "ferromagnetic"}, "notes_on_the_results": {"notes": ["Another cut of this face gives 1.72 J/m², as the mean of its two sides."]}, "run_times": {"this_property": ["The learned potential PET-OMat, first guess at the structure, which DFT may not use (13 atoms): 8 s on 4 vCPUs (AMD EPYC).", "The learned potential PET-OMat, screening and relaxations of candidate slabs, 3 runs (at most 96 atoms): from 75 s (1 face) to 3.5 min (12 faces) on 16 vCPUs (AMD EPYC), summing to 6.0 min.", "r²SCAN relaxation in a fixed cell, 5 runs (spin-polarised, cell with vacuum): from 82 s (26 atoms, 49 k-points, 5 steps) to 12 min (78 atoms, 18 k-points, 6 steps) on 16 vCPUs (Intel Xeon), summing to 21 min.", "r²SCAN single point, 10 runs (spin-polarised): from 30 s (13 atoms, 11×11×11 k-mesh) to 16 min (78 atoms, 45 k-points, cell with vacuum) on 16 vCPUs, summing to 37 min.", "Together these used 17 vCPU-hours.", "These runs were for 5 cuts of its faces together."]}}